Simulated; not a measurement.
{"formula": "Eu2UO5", "space_group": "C2/c", "property": "relaxed structure and formation energy", "method": {"name": "r²SCAN", "program": "dft", "known_error": "On compounds of Pa to Cm in our tests, with or without rVV10, it missed over 50 measured formation enthalpies by 0.07 to 0.08 eV per atom and 147 volumes by 2.2% on average. Its competing phases and elements may have used any of our builds. Put on one zero, their energies agreed within 0.13 meV per atom in nine of ten, but about one magnetic run in fifty ended in another state."}, "notes": ["A learned potential took the relaxation's first steps, and DFT finished it. No distortion of lower symmetry was looked for, except any that an order of spins or orbitals brings, so the crystal may be unstable against one.", "The values with spin–orbit coupling rest on a further run, with no atom moved and the spins started along c. All the others leave it out. With Pa to Cm we haven't tested the coupling's effect on the formation energy against measurement, and it can differ much between functionals and between programs.", "The hull is built from a list of measured and predicted phases of these elements, in the same method. Most of those were relaxed by a learned potential and then loosely by DFT, which in a few left the potential's cell as it was.", "In our tests the cohesive energies of Th to Cm missed by up to 1 eV per atom.", "A label such as O1 counts that element's sites, in the structure's order.", "r²SCAN can make the volume of a compound of divalent Eu 5% too small. It also binds trivalent Eu too weakly, by about 0.6 eV for each Eu atom beyond its usual error, in our test against measurement.", "A partly filled 5f shell has several states in r²SCAN, and a calculation can end in one that is up to 0.1 eV per atom above the lowest, with another gap and another ranking of the magnetic orders.", "The moments on uranium are the spins alone, without the orbital moment, which opposes the spin and is usually as large or larger. The real moments on uranium, and their order, may be quite different, or they may vanish.", "Uranium has no stable isotope, so this crystal is radioactive.", "r²SCAN can give a metal moments that are too large, or that the real one lacks, and can choose the wrong order."], "caution": "Some of these results are doubtful; see the notes after them.", "structure": {"cell": {"a": 11.86, "b": 5.602, "c": 7.966, "beta": 110.01}, "sites": [["Eu", "8f", 0.1726, 0.4675, 0.3332], ["U", "4a", 0, 0, 0], ["O", "4e", 0, 0.1808, 0.25], ["O", "8f", 0.1362, 0.2377, 0.0262], ["O", "8f", 0.1508, 0.249, 0.6076]], "relaxed_in": "r²SCAN", "before_relaxation": {"source": "a guess, made by putting other elements into another crystal's structure, and relaxing or resizing it with learned potentials", "space_group": "C2/c", "cell": {"a": 11.818, "b": 5.598, "c": 7.987, "beta": 109.86}, "sites": [["Eu", "8f", 0.1728, 0.4679, 0.3345], ["U", "4a", 0, 0, 0], ["O", "4e", 0, 0.1772, 0.25], ["O", "8f", 0.1373, 0.2363, 0.0272], ["O", "8f", 0.1491, 0.2504, 0.6069]]}}, "values": {"formation_energy_eV_per_atom": -3.51, "energy_above_hull_meV_per_atom": 1, "cohesive_energy_eV_per_atom": 6.51, "band_gap_eV": 0.0, "states_at_fermi_level_per_eV_per_atom": 1.07, "unenhanced_sommerfeld_coefficient_mJ_per_K2_per_mol_of_atoms": 2.52, "density_g_per_cm3": 8.31, "volume_Å3_per_atom": 15.54, "magnetic_order": "ferromagnetic", "kind_of_order_is_decided_in_this_method": false, "net_moment_μB_per_formula_unit": 14.0, "formation_energy_with_spin_orbit_eV_per_atom": -3.539, "band_gap_with_spin_orbit_eV": 0.0, "states_at_fermi_level_with_spin_orbit_per_eV_per_atom": 1.08, "dimensions_of_bonding": 3, "is_polar": false, "nearest_neighbours_Å": {"U–O": 2.05, "Eu–O": 2.33}, "neighbours": {"Eu": "7 O at 2.33 to 2.67 Å", "U": "6 O (2 at 2.05, 2 at 2.20 and 2 at 2.23 Å) [UO₆ octahedron, angles 79 to 101°]", "O1": "2 U at 2.23 Å (126° apart) and 2 Eu at 2.51 Å", "O2": "1 U at 2.05 Å and 3 Eu (1 at 2.39, 1 at 2.64 and 1 at 2.67 Å)", "O3": "1 U at 2.20 Å and 3 Eu (1 at 2.33, 1 at 2.35 and 1 at 2.59 Å)"}, "shortest_distances_of_other_pairs_Å": {"Eu–Eu": 3.61, "Eu–U": 3.65, "U–U": 3.98}, "lowest_mixture_of_other_formulas": [{"formula": "Eu3UO6", "space_group": "R-3", "share_of_atoms": 0.5, "formation_energy_eV_per_atom": -3.474, "structure_is_by_analogy": true}, {"formula": "Eu5U5O19", "space_group": "P1", "share_of_atoms": 0.362, "formation_energy_eV_per_atom": -3.6, "structure_is_by_analogy": true}, {"formula": "Eu3UO7", "space_group": "P-1", "share_of_atoms": 0.138, "formation_energy_eV_per_atom": -3.405, "structure_is_by_analogy": true}], "energy_above_that_mixture_meV_per_atom": 1}, "notes_on_the_results": {"notes": ["The states at the Fermi level are averaged over about 0.1 eV. Its bands overlap so little that this average may be what gives it most of them, so they and the Sommerfeld coefficient are only rough.", "Through its 7 O, Eu shares edges with 6 Eu and 3 U, and corners with 1 Eu and 2 U. Through its 6 O, U shares edges with 6 Eu, and corners with 4 Eu and 2 U (U–O–U 126°).", "The formation energy is relative to distorted bcc Eu (antiferromagnetic in r²SCAN), α-U and O₂ molecules.", "Another structure of this formula, one built by analogy with a form of Sr₂UO₅, in space group P2_1/c, lies 6 meV per atom above the crystal.", "The relaxed crystal is itself among the listed phases, one built by analogy with a form of Ba₂UO₅.", "Its Eu has a moment of about 6 μB, which marks it as trivalent, or nearly so. The real trivalent ion has no moment in its ground state, since its orbital moment, which is left out here, cancels its spin. r²SCAN also puts its one empty majority-spin 4f level at or just above the Fermi level, which closes any real gap or makes it far too narrow.", "The magnetic order is undecided, since the lowest states are too close to rank with confidence.", "It has no gap, as the valence and conduction bands overlap, by at least 0.05 eV. r²SCAN puts europium's filled 4f states too high, which often closes a gap, and then makes its magnetic order unreliable. In that functional the crystal's electrons nearly fill whole bands, so the real one may well be a semiconductor. r²SCAN puts the filled 5f levels of uranium too high and the empty ones too low, which can close a gap, and then makes its magnetic order unreliable. Such salts are usually insulators, so the real crystal may well have a gap."]}, "run_times": {"relaxation_and_ground_state": ["The learned potential PET-OMat, first guess at the structure, which DFT may not use (16 atoms): 9 s on 4 vCPUs (Intel Xeon).", "r²SCAN single point (16 atoms, 36 k-points, spin-polarised): 25 s on 4 vCPUs (Intel Xeon).", "r²SCAN single point, 24 runs (spin-polarised): from 13 s (16 atoms, 120 k-points, light settings) to 82 s (16 atoms, 405 k-points) on 16 vCPUs, summing to 11 min.", "r²SCAN relaxation (16 atoms, 200 k-points, spin-polarised, 8 steps): 7.8 min on 16 vCPUs (Intel Xeon).", "r²SCAN single point with band energies, 2 runs (16 atoms, 405 k-points, spin-polarised): 54 s (bands at 35 k-points) and 98 s (bands at 282 k-points) on 16 vCPUs (Intel Xeon).", "r²SCAN single point with density of states (16 atoms, 75 k-points, 600-point k-mesh for the density of states, spin-polarised): 23 s on 16 vCPUs (Intel Xeon).", "r²SCAN+SOC single point with density of states (16 atoms, 75 k-points, 600-point k-mesh for the density of states): 1.9 min on 16 vCPUs (Intel Xeon).", "Together these used 6.3 vCPU-hours."]}}